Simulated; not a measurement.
{"formula": "Pr5Sn4", "space_group": "Pnma", "property": "magnetic ground state among collinear orders", "method": {"name": "r²SCAN", "program": "our DFT code", "known_error": "On metals with no moment on V to Ni or in an f shell in our tests, it told rightly whether a magnet has a net moment or is an antiferromagnet in 4 of 7, gave moments to 7 of 18 that have no magnetic order, and made weak magnets' moments several times too large. Its competing phases and elements may have used any of our builds. Put on one zero, their energies agreed within 0.13 meV per atom in nine of ten, but about one magnetic run in fifty ended in another state."}, "notes": ["The moments are spins alone, and a site's is that within a sphere whose radius is about 0.4 of its atom's shortest bond.", "A label such as Pr1 counts that element's sites, in the structure's order.", "The values with spin–orbit coupling rest on a further run, with no atom moved and the spins started along c. All the others leave it out. That run, and the one without it on the same k-points, are VASP's in r²SCAN, since our DFT code can't add it with our PAW files that hold 4f electrons in the core. VASP's hold them there too.", "Pr is calculated as trivalent, with its 4f electrons held in the core, so their moment and levels are left out. Its PAW file is pslibrary's, regenerated with an added f projector that was set by agreement with VASP.", "The ground state's values with spin–orbit coupling are our DFT code's without it, plus the changes that VASP finds in r²SCAN, since our DFT code can't add it with our PAW files that hold 4f electrons in the core."], "caution": "Some of these results are doubtful; see the notes after them.", "structure": {"cell": {"a": 8.428, "b": 16.118, "c": 8.513}, "sites": [["Pr", "4c", 0.2137, 0.25, 0.0029], ["Pr", "8d", 0.0334, 0.1024, 0.6778], ["Pr", "8d", 0.1155, 0.6169, 0.8383], ["Sn", "4c", 0.0861, 0.25, 0.3848], ["Sn", "4c", 0.3356, 0.25, 0.6374], ["Sn", "8d", 0.2239, 0.044, 0.029]], "relaxed_in": "r²SCAN", "starting_structure": "a calculated one from the Materials Project"}, "values": {"magnetic_order_without_4f_moments": "ferromagnetic", "kind_of_order_is_decided_in_this_method": false, "net_moment_without_4f_moments_μB_per_formula_unit": 0.63, "magnetisation_without_4f_moments_T": 0.025, "site_moments_without_4f_moments_μB": {"Pr1": 0.11, "Pr2": 0.03, "Pr3": 0.04}, "spin_polarisation_at_fermi_level_percent_without_4f_moments": -27, "with_spin_orbit": {"net_spin_moment_without_4f_moments_μB_per_formula_unit": 0.64}, "without_it_on_the_same_k_points": {"net_spin_moment_without_4f_moments_μB_per_formula_unit": 0.68}, "list_of_orders": [{"order": "parallel spins", "energy_meV_per_magnetic_atom": 0}, {"order": "no moments", "energy_meV_per_magnetic_atom": 13.8}]}, "ground_state": {"method": "r²SCAN", "program": "our DFT code", "energy_above_hull_meV_per_atom": 3}, "notes_on_the_results": {"notes": ["By their coarse meshes of k-points, the list's energies can be several meV off.", "Its only moments lie outside the 4f shells of Pr. The real crystal's order would be set by the 4f moments, which are left out.", "The polarisation is averaged over about 0.1 eV, and is negative since it favours the minority spin.", "An estimate puts this formula's other structure higher. It rests on a stored DFT result in VASP's r²SCAN, shifted by a fit to the scale of our DFT code's r²SCAN. Only the shift depends on a structure that a learned potential relaxed.", "The magnetic order is undecided, since a rougher run with opposed spins, which are slight within the atomic spheres, ended near or below parallel spins and wasn't followed up. The values are for the lowest of the other states. DFT often gives a metal weak moments, outside its 4f shells, that the real one lacks, so this one's may not be real. In the real crystal, ordered 4f spins can induce such weak moments, and set their order.", "No state is clearly lower than this one, of those found from seven collinear starts. The list's distances and energies, per magnetic atom, are from rougher runs with fewer k-points, on the structure relaxed from parallel spins. With the two compared states relaxed and with the full k-points, the best other state lies 9.8 meV per magnetic atom higher. Most of the moment lies outside the spheres of the atoms that count as magnetic, so these energies aren't couplings between those atoms' spins. One rougher run, whose opposed spins are slight within the atomic spheres, ended 0.4 meV per magnetic atom below parallel spins, and isn't counted among the other states. So parallel spins may lead by less or not at all. The atoms that count as magnetic here are 1/5 of the Pr."]}}